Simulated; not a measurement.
{"formula": "Sr3Zn3Al", "space_group": "C2/m", "property": "surface energy and work function", "of": {"face": "(0 0 1)", "terminations": ["Sr, with Al at 0.14 Å beneath it as cut", "SrZn, with SrZn at 2.32 Å, SrZn at 4.65 Å and SrZn at 6.97 Å beneath it as cut"]}, "method": {"name": "r²SCAN on a slab", "program": "dft", "known_error": "In our r²SCAN tests on four faces of Fe and Ni, work functions were 0.25 to 1.0 eV too low, and Fe's mean surface energy matched measurement; other magnets' are untested."}, "notes": ["The slab was started in the crystal's magnetic order, and no other was tried at the face.", "The surface stress is rough: in our test on one face of a metal, it went from 0.8 to 1.9 N/m with the mesh and the thickness.", "The cut breaks 11.2 Sr–Zn (3.30 to 3.45 Å), 7.4 Sr–Al (3.53 Å), 7.4 Sr–Sr (4.00 Å) and 3.7 Zn–Al (2.65 Å) bonds per nm², for the two new faces together.", "The slab's two sides differ, so its energy and stress are their means, and any pair of numbers is in the order of the terminations.", "The slab is bare and stoichiometric. A learned potential (PET-OMat) chose its cut and starting positions, from which r²SCAN relaxed it, with its middle held. A reconstruction may have been missed, and no other thickness was tried."], "caution": "The crystal's structure or ground state is in some doubt; see the notes after the results.", "values": {"mean_surface_energy_J_per_m2": 0.59, "work_function_eV": [2.42, 2.71], "mean_tensile_surface_stress_averaged_over_directions_N_per_m": 0.7, "outer_atoms_move_out_from_slab_middle_A": [{"Sr": 0.1}, {"Sr": 0.06, "Zn": -0.32}]}, "structure": {"cell": {"a": 11.499, "b": 4.674, "c": 15.745, "beta": 110.76}, "sites": [["Sr", "4i", 0.0384, 0, 0.3901], ["Sr", "4i", 0.104, 0, 0.9212], ["Sr", "4i", 0.2622, 0, 0.2352], ["Zn", "4i", 0.3597, 0, 0.4594], ["Zn", "4i", 0.4074, 0, 0.9204], ["Zn", "4i", 0.4327, 0, 0.7621], ["Al", "4i", 0.2519, 0, 0.6005]], "relaxed_in": "r²SCAN", "starting_structure": "a calculated one from the Alexandria database", "slab": {"atoms": 14, "thickness_A": 14.7, "surface_cell": {"a": 4.67, "b": 6.21, "gamma": 67.9}}}, "ground_state": {"method": "r²SCAN", "program": "dft", "energy_above_hull_meV_per_atom": 13, "magnetic_order": "ferromagnetic", "kind_of_order_is_decided_in_this_method": false}, "notes_on_the_results": {"notes": ["Another cut of this face gives 0.62 J/m², as the mean of its two sides.", "Another cut of this face gives 0.59 J/m².", "The remaining notes are on the crystal's structure and ground state.", "The magnetic order is undecided, since no order with opposed spins was tried. DFT often gives a metal weak moments that the real one lacks, so this one's may not be real."]}, "run_times": {"this_property": ["The learned potential PET-OMat, first guess at the structure, which DFT may not use (14 atoms): 9 s on 4 vCPUs (AMD EPYC).", "The learned potential PET-OMat, screening and relaxations of candidate slabs, 3 runs (at most 96 atoms): from 41 s (1 face) to 5.0 min (15 faces) on 16 vCPUs (Intel Xeon), summing to 6.5 min.", "r²SCAN relaxation in a fixed cell, 5 runs (spin-polarised, cell with vacuum): from 61 s (14 atoms, 64 k-points, 5 steps) to 5.9 min (70 atoms, 12 k-points, 6 steps) on 16 vCPUs, summing to 12 min.", "r²SCAN single point, 8 runs (spin-polarised): from 41 s (14 atoms, 144 k-points, cell with vacuum) to 8.7 min (14 atoms, 560 k-points) on 16 vCPUs, summing to 36 min.", "Together these used 15 vCPU-hours.", "These runs were for 5 cuts of its faces together."]}}